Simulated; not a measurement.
{"formula": "Ti2NbPd", "space_group": "P4/mmm", "property": "Bader charges", "method": {"name": "r²SCAN, with Bader's analysis of the density", "program": "our DFT code", "known_error": "In our tests on over 100 crystals, our DFT code's and VASP's mean charges of an element differed by 0.01 e in the median, and by about 0.3 e at most, in perchlorates, where our DFT code's match a calculation with all the electrons."}, "notes": ["A Bader charge is not an oxidation state: in a salt it's usually smaller, and in an alloy it also counts how the atoms share the space.", "Our own script averages the atoms' charges, and gives any maximum of the density on a bond between two like atoms of a non-metal or metalloid to those atoms.", "Electrons between the atoms, as in an electride, count as an atom's unless the density has a maximum there."], "structure": {"cell": {"a": 3.19, "c": 6.442}, "sites": [["Ti", "2g", 0, 0, 0.2513], ["Nb", "1c", 0.5, 0.5, 0], ["Pd", "1d", 0.5, 0.5, 0.5]], "relaxed_in": "r²SCAN", "starting_structure": "a calculated one from the Alexandria database"}, "values": {"mean_charges_e": {"Ti": 1.05, "Nb": -0.65, "Pd": -1.45}, "mean_basin_volumes_Å3": {"Ti": 11.5, "Nb": 20.8, "Pd": 21.9}}, "ground_state": {"method": "r²SCAN", "program": "our DFT code", "energy_above_hull_meV_per_atom": 16, "magnetic_order": "none"}, "run_times": {"this_property": ["Our DFT code, r²SCAN single point with Bader charges (4 atoms, 3,150 k-points): 18 s on 4 vCPUs (AMD EPYC)."]}}